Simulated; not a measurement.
{"formula": "Yb4Rh7Sb6", "space_group": "Im-3m", "property": "electric field gradients and quadrupole couplings", "method": {"name": "r²SCAN", "program": "dft", "known_error": "In our tests on 74 crystals, none a known magnet or with a U, 83 quadrupole couplings lay typically 10% from the measured ones, but small ones can be far off, and in four salts with nearly degenerate d orbitals Fe's Mössbauer splittings were mostly 1.6 to 3 times too large."}, "notes": ["The gradients are for atoms at rest. Vzz is the tensor's principal value of largest size. A coupling is the size of eQVzz/h, for the isotope's tabulated quadrupole moment Q (Stone, IAEA, INDC(NDS)-0833, 2021). A site's number counts its element's sites in the structure's order.", "Spin–orbit coupling is left out, which can move the gradients at and beside Yb and Sb. In our tests it moved some heavy elements' by next to nothing, and Bi's in Bi₂Se₃ by over half.", "The gradients are those of the magnetic state, whose order, uneven filling of the orbitals or slight distortion can give a site a gradient or an asymmetry that the structure's symmetry forbids. Where it makes a site's atoms differ, the largest is given. An NQR line leaves out the hyperfine field of that order, which would split it.", "The remaining notes are on the crystal's structure and ground state.", "r²SCAN binds trivalent Yb too weakly, by about 0.6 eV for each Yb atom beyond its usual error, and divalent YbCl₂ by 0.4, in our tests against measurement.", "r²SCAN puts ytterbium's filled 4f states too high, which often closes a gap, and then makes its magnetic order unreliable."], "caution": "Some of these results are doubtful; see the notes after them.", "structure": {"cell": {"a": 8.719}, "sites": [["Yb", "8c", 0.25, 0.25, 0.25], ["Rh", "2a", 0, 0, 0], ["Rh", "12d", 0.25, 0, 0.5], ["Sb", "12e", 0.3183, 0, 0]], "relaxed_in": "r²SCAN", "starting_structure": "a measured one from the Crystallography Open Database"}, "values": {"sites": {"Yb": {"Vzz_1e21_V_per_m2": null}, "Rh1": {"Vzz_1e21_V_per_m2": 0.0}, "Rh2": {"Vzz_1e21_V_per_m2": 2.37, "asymmetry": 0.0}, "Sb": {"Vzz_1e21_V_per_m2": 7.84, "asymmetry": 0.0, "Vzz_axis": "along ⟨100⟩ (towards a neighbouring Rh)", "isotope": "121Sb", "quadrupole_coupling_size_MHz": 103, "highest_NQR_line_MHz": 30.9}}}, "ground_state": {"method": "r²SCAN", "program": "dft", "energy_above_hull_meV_per_atom": 0, "magnetic_order": "ferromagnetic", "kind_of_order_is_decided_in_this_method": false}, "notes_on_the_results": {"notes": ["In 10²¹ V/m², Vzz comes out as +14.0 (asymmetry 0.00) at Yb. That isn't given as a value, since the f shell may be partly filled, and this calculation can't be relied on for which of its orbitals are filled.", "Among the atoms of Sb, Vzz lies along 3 different directions.", "By Löwdin's projections, Sb's p orbital along the axis of Vzz holds 1.06 electrons, and the two across it 1.15 each on average. These counts move charge from anions to cations, so they compare only between sites with like neighbours, and to about 0.03 electron. In our tests an imbalance of under 0.2 electron followed the gradient poorly.", "At Rh2, a coarser mesh of k-points may change the gradient by up to a quarter, or by 0.04 × 10²¹ V/m² where it is small.", "The remaining notes are on the crystal's structure and ground state.", "The magnetic order is undecided, since the lowest states are too close to rank with confidence. DFT often gives a metal weak moments that the real one lacks, so this one's may not be real.", "Spin–orbit coupling takes the ground state's density of states at the Fermi level from 1.44 to 2.20 per eV per atom. So large a change may come from a sharp peak, and is then unreliable.", "Its moment on Yb probably comes from its 4f states lying too high, since divalent Yb has none."]}, "run_times": {"this_property": ["r²SCAN single point with electric field gradients, 2 runs (17 atoms, spin-polarised): 67 s (7×7×7 k-mesh) and 70 s (9×9×9 k-mesh) on 16 vCPUs (AMD EPYC).", "r²SCAN single point (17 atoms, 7×7×7 k-mesh, spin-polarised): 80 s on 16 vCPUs (AMD EPYC).", "Together these used 58 vCPU-minutes."]}}